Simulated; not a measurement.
{"series": "Responses to fields and strains: ZrO2 with 2n Y on cation sites and n anion vacancies, in a cell of 32 formula units, with the dopants in quasi-random arrangement 2, stress-free", "what_changes": "the number n", "about": "These values are gathered from the members' own records, and the series may have further members that aren't given here. A pair of members is compared in the methods that have both. The methods disagree on it if two put it in opposite orders, each by more than any stated margin, and it's otherwise too close to tell if one is within that margin. Signs are counted likewise. A percentage is null where the mean size is within the margin. Agreement between methods doesn't show that they're right.", "quantities": [{"quantity": "the polar phase's mean static permittivity", "methods_and_checks": ["DFT, for one domain at 0 K, from structures that the learned potential PET-MAD proposed. Each functional has its own relaxations. Against measurements, the static permittivity of stress-free cells in r²SCAN+rVV10 had errors of −31 to +145% (8 values) in HfO2 and its alloys and −11 to +27% (6 values) in ZrO2 and its alloys."], "members": [{"member": "n = 0 (Zr32O64)", "r²SCAN+rVV10": 25.0, "r²SCAN": 25.8, "PBEsol": 26.4, "LDA": 24.5, "HSE06": 24.8}, {"member": "n = 1 (Zr30Y2O63)", "r²SCAN+rVV10": 26.4, "r²SCAN": 27.3, "PBEsol": 27.9, "LDA": 26.0, "HSE06": 26.3}, {"member": "n = 2 (Zr28Y4O62)", "note": "In every method the polar cell lies 27 to 31% of the way from the pure phase to the tetragonal phase, so its piezoelectric constants can be far from an undistorted one's. Of two searches for the stress-free polar phase, before any neutral vacancy was added, the less distorted cell was kept, which lay 27% of the way to another phase or variant. The other, at 28%, was 9 meV per formula unit lower in r²SCAN+rVV10.", "r²SCAN+rVV10": 27.8, "r²SCAN": 28.6, "PBEsol": 29.4, "LDA": 29.4, "HSE06": 27.5}], "agreement": {"margin": 0.3, "all methods": {"on_each_member's_sign": {"agree": 3, "disagree": 0}, "on_each_pair's_order": {"agree": 3, "disagree": 0}}, "r²SCAN against r²SCAN+rVV10": {"on_each_member's_sign": {"agree": 3, "disagree": 0}, "on_each_pair's_order": {"agree": 3, "disagree": 0}, "mean_difference": 0.833, "mean_absolute_difference_as_percent_of_the_mean_size": 3.2, "mean_absolute_difference_in_changes_between_members_as_percent_of_their_mean_size": 3.6}, "PBEsol against r²SCAN+rVV10": {"on_each_member's_sign": {"agree": 3, "disagree": 0}, "on_each_pair's_order": {"agree": 3, "disagree": 0}, "mean_difference": 1.5, "mean_absolute_difference_as_percent_of_the_mean_size": 5.7, "mean_absolute_difference_in_changes_between_members_as_percent_of_their_mean_size": 7.1}, "LDA against r²SCAN+rVV10": {"on_each_member's_sign": {"agree": 3, "disagree": 0}, "on_each_pair's_order": {"agree": 3, "disagree": 0}, "mean_difference": 0.233, "mean_absolute_difference_as_percent_of_the_mean_size": 3.2, "mean_absolute_difference_in_changes_between_members_as_percent_of_their_mean_size": 75.0}, "HSE06 against r²SCAN+rVV10": {"on_each_member's_sign": {"agree": 3, "disagree": 0}, "on_each_pair's_order": {"agree": 3, "disagree": 0}, "mean_difference": -0.2, "mean_absolute_difference_as_percent_of_the_mean_size": 0.8, "mean_absolute_difference_in_changes_between_members_as_percent_of_their_mean_size": 7.1}}}, {"quantity": "the polar phase's e33, in C/m²", "methods_and_checks": ["DFT, for one domain at 0 K, from structures that the learned potential PET-MAD proposed. Each functional has its own relaxations. Signs are for an axis along the polarisation, as counted from the fluorite structure. This quantity wasn't checked against measurements in HfO2 or ZrO2."], "members": [{"member": "n = 0 (Zr32O64)", "r²SCAN+rVV10": -1.66, "r²SCAN": -1.48, "PBEsol": -1.56, "LDA": -1.78, "HSE06": -1.41}, {"member": "n = 1 (Zr30Y2O63)", "r²SCAN+rVV10": -1.05, "r²SCAN": -0.88, "PBEsol": -0.95, "LDA": -1.12, "HSE06": -0.79}, {"member": "n = 2 (Zr28Y4O62)", "note": "In every method the polar cell lies 27 to 31% of the way from the pure phase to the tetragonal phase, so its piezoelectric constants can be far from an undistorted one's. Of two searches for the stress-free polar phase, before any neutral vacancy was added, the less distorted cell was kept, which lay 27% of the way to another phase or variant. The other, at 28%, was 9 meV per formula unit lower in r²SCAN+rVV10.", "r²SCAN": -0.98, "PBEsol": -1.1, "LDA": -1.36, "HSE06": -0.85}]}, {"quantity": "the polar phase's d33 with its plane clamped, in pm/V", "methods_and_checks": ["DFT, for one domain at 0 K, from structures that the learned potential PET-MAD proposed. Each functional has its own relaxations. Signs are for an axis along the polarisation, as counted from the fluorite structure. This quantity wasn't checked against measurements in HfO2 or ZrO2."], "members": [{"member": "n = 0 (Zr32O64)", "r²SCAN+rVV10": -4.43, "r²SCAN": -3.9, "PBEsol": -4.29, "LDA": -4.76, "HSE06": -3.56}, {"member": "n = 1 (Zr30Y2O63)", "r²SCAN+rVV10": -2.71, "r²SCAN": -2.26, "PBEsol": -2.52, "LDA": -2.84, "HSE06": -1.97}, {"member": "n = 2 (Zr28Y4O62)", "note": "In every method the polar cell lies 27 to 31% of the way from the pure phase to the tetragonal phase, so its piezoelectric constants can be far from an undistorted one's. Of two searches for the stress-free polar phase, before any neutral vacancy was added, the less distorted cell was kept, which lay 27% of the way to another phase or variant. The other, at 28%, was 9 meV per formula unit lower in r²SCAN+rVV10.", "r²SCAN": -2.65, "PBEsol": -3.1, "LDA": -3.69, "HSE06": -2.19}]}, {"quantity": "the tetragonal phase's mean static permittivity", "methods_and_checks": ["DFT, for one domain at 0 K, from structures that the learned potential PET-MAD proposed. Each functional has its own relaxations. Against measurements, the static permittivity of stress-free cells in r²SCAN+rVV10 had errors of −31 to +145% (8 values) in HfO2 and its alloys and −11 to +27% (6 values) in ZrO2 and its alloys."], "members": [{"member": "n = 0 (Zr32O64)", "r²SCAN+rVV10": 48.7, "r²SCAN": 56.8, "PBEsol": 51.5, "LDA": 40.2, "HSE06": 52.3}, {"member": "n = 1 (Zr30Y2O63)", "r²SCAN+rVV10": 43.9, "r²SCAN": 51.2, "PBEsol": 47.5, "LDA": 37.9, "HSE06": 48.6}, {"member": "n = 2 (Zr28Y4O62)", "r²SCAN+rVV10": 37.0, "r²SCAN": 38.8, "PBEsol": 40.1, "LDA": 34.5, "HSE06": 36.9}], "agreement": {"margin": 0.4, "all methods": {"on_each_member's_sign": {"agree": 3, "disagree": 0}, "on_each_pair's_order": {"agree": 3, "disagree": 0}}, "r²SCAN against r²SCAN+rVV10": {"on_each_member's_sign": {"agree": 3, "disagree": 0}, "on_each_pair's_order": {"agree": 3, "disagree": 0}, "mean_difference": 5.73, "mean_absolute_difference_as_percent_of_the_mean_size": 13.3, "mean_absolute_difference_in_changes_between_members_as_percent_of_their_mean_size": 53.8}, "PBEsol against r²SCAN+rVV10": {"on_each_member's_sign": {"agree": 3, "disagree": 0}, "on_each_pair's_order": {"agree": 3, "disagree": 0}, "mean_difference": 3.17, "mean_absolute_difference_as_percent_of_the_mean_size": 7.3, "mean_absolute_difference_in_changes_between_members_as_percent_of_their_mean_size": 6.8}, "LDA against r²SCAN+rVV10": {"on_each_member's_sign": {"agree": 3, "disagree": 0}, "on_each_pair's_order": {"agree": 3, "disagree": 0}, "mean_difference": -5.67, "mean_absolute_difference_as_percent_of_the_mean_size": 13.1, "mean_absolute_difference_in_changes_between_members_as_percent_of_their_mean_size": 51.3}, "HSE06 against r²SCAN+rVV10": {"on_each_member's_sign": {"agree": 3, "disagree": 0}, "on_each_pair's_order": {"agree": 3, "disagree": 0}, "mean_difference": 2.73, "mean_absolute_difference_as_percent_of_the_mean_size": 6.5, "mean_absolute_difference_in_changes_between_members_as_percent_of_their_mean_size": 41.0}}}, {"quantity": "the monoclinic phase's mean static permittivity", "methods_and_checks": ["DFT, for one domain at 0 K, from structures that the learned potential PET-MAD proposed. Each functional has its own relaxations. Against measurements, the static permittivity of stress-free cells in r²SCAN+rVV10 had errors of −31 to +145% (8 values) in HfO2 and its alloys and −11 to +27% (6 values) in ZrO2 and its alloys."], "members": [{"member": "n = 0 (Zr32O64)", "r²SCAN+rVV10": 19.8, "r²SCAN": 20.1, "PBEsol": 20.6, "LDA": 19.5, "HSE06": 19.2}, {"member": "n = 1 (Zr30Y2O63)", "r²SCAN+rVV10": 19.3, "r²SCAN": 19.7, "PBEsol": 20.1, "LDA": 19.0, "HSE06": 18.9}, {"member": "n = 2 (Zr28Y4O62)", "r²SCAN+rVV10": 19.0, "r²SCAN": 19.3, "PBEsol": 19.7, "LDA": 18.6, "HSE06": 18.7}], "agreement": {"margin": 0.2, "all methods": {"on_each_member's_sign": {"agree": 3, "disagree": 0}, "on_each_pair's_order": {"agree": 2, "disagree": 0, "too_close_to_tell": 1}}, "r²SCAN against r²SCAN+rVV10": {"on_each_member's_sign": {"agree": 3, "disagree": 0}, "on_each_pair's_order": {"agree": 3, "disagree": 0}, "mean_difference": 0.333, "mean_absolute_difference_as_percent_of_the_mean_size": 1.7, "mean_absolute_difference_in_changes_between_members_as_percent_of_their_mean_size": 12.5}, "PBEsol against r²SCAN+rVV10": {"on_each_member's_sign": {"agree": 3, "disagree": 0}, "on_each_pair's_order": {"agree": 3, "disagree": 0}, "mean_difference": 0.767, "mean_absolute_difference_as_percent_of_the_mean_size": 4.0, "mean_absolute_difference_in_changes_between_members_as_percent_of_their_mean_size": 12.5}, "LDA against r²SCAN+rVV10": {"on_each_member's_sign": {"agree": 3, "disagree": 0}, "on_each_pair's_order": {"agree": 3, "disagree": 0}, "mean_difference": -0.333, "mean_absolute_difference_as_percent_of_the_mean_size": 1.7, "mean_absolute_difference_in_changes_between_members_as_percent_of_their_mean_size": 12.5}, "HSE06 against r²SCAN+rVV10": {"on_each_member's_sign": {"agree": 3, "disagree": 0}, "on_each_pair's_order": {"agree": 2, "disagree": 0, "too_close_to_tell": 1}, "mean_difference": -0.433, "mean_absolute_difference_as_percent_of_the_mean_size": 2.2, "mean_absolute_difference_in_changes_between_members_as_percent_of_their_mean_size": 37.5}}}]}